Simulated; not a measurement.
{"formula": "CsTl2Mn3Cl9", "space_group": "R-3m", "property": "effective masses", "method": {"name": "r²SCAN+U+rVV10 without spin–orbit coupling or phonons, as the bare bands' conductivity masses, averaged over each edge's carriers at 300 K", "program": "The DFT code and BoltzTraP2 26.3.1"}, "notes": ["A carrier's mass is the harmonic mean over directions.", "The distance to the next band is the least at one k-point, among the states within 0.1 eV of the edge.", "Spin–orbit coupling on its heavy atoms can change the masses markedly.", "Spin–orbit coupling splits a degenerate valence top, and can make the holes' density-of-states mass lighter.", "The moments are held in their order, which a real crystal may have lost at 300 K. Another order, even of nearly the same energy, can halve or double a heavy mass.", "Values are capped at 50 mₑ. A heavier mass is only rough, and the interpolation's noise can make it far too light.", "These masses can depend strongly on the U, and with the same U two codes differed by a quarter in one of our tests. Real carriers in such a crystal may hop as small polarons, which are left out.", "The remaining notes are on the crystal's structure and ground state.", "In our tests on five chlorides and bromides, the gap in r²SCAN with a U was up to 1.5 eV too narrow.", "With spin–orbit coupling a gap in r²SCAN+U+rVV10 is usually too narrow, so it needn't be nearer the real one than the gap without.", "r²SCAN+U+rVV10 can choose the wrong magnetic order, or give one to a crystal that really has none."], "caution": "Some of these results are doubtful; see the notes after them.", "structure": {"cell": {"a": 7.066, "c": 26.971}, "sites": [["Cs", "3a", 0, 0, 0], ["Tl", "6c", 0, 0, 0.2206], ["Mn", "3b", 0, 0, 0.5], ["Mn", "6c", 0, 0, 0.386], ["Cl", "9e", 0.5, 0, 0], ["Cl", "18h", 0.1642, 0.8358, 0.5561]], "relaxed_in": "r²SCAN+U+rVV10 (U = 1.7 eV on Mn)", "starting_structure": "a calculated one, made by putting other elements into a structure from the Materials Project or the Crystallography Open Database and relaxing it with the learned potential PET-OMat"}, "values": {"electron_mass_mₑ": 0.76, "electron_masses_by_direction_mₑ": {"in the ab plane": 0.68, "along c": 1.0}, "electron_density_of_states_mass_mₑ": 1.2, "effective_density_of_conduction_states_at_300_K_per_cm3": 3.4e+19, "distance_to_the_next_conduction_band_of_its_spin_eV": 0.04, "hole_mass_mₑ": 6.8, "hole_masses_by_direction_mₑ": {"in the ab plane": 4.6, "along c": "over 50"}, "hole_density_of_states_mass_mₑ": 12, "effective_density_of_valence_states_at_300_K_per_cm3": 1e+21, "distance_to_the_next_valence_band_of_its_spin_eV": 0.0}, "ground_state": {"method": "r²SCAN+U+rVV10", "program": "dft", "energy_above_hull_meV_per_atom": 20, "magnetic_order": "antiferromagnetic"}, "notes_on_the_results": {"notes": ["Holes: 4.56 mₑ in the ab plane and 2200 along c, with a harmonic mean of 6.83. Their density-of-states mass, with all bands and valleys, is 11.8 mₑ. Two bands of one spin meet at the edge, to within 5 meV.", "The magnetic cell is twice as large as the crystal's primitive cell. That folds the bands, so the next band can be the same one, brought from another wavevector.", "The remaining notes are on the crystal's structure and ground state.", "The ground state's band edges weren't searched for again with spin–orbit coupling, so its gap with that may be too wide."], "on_the_method": {"known_error": "We have no test on magnets or on bands as narrow as its holes', whose masses depend strongly on the functional and the U, and whose real carriers often hop as small polarons."}}, "run_times": {"this_property": ["r²SCAN+U+rVV10 single point with band energies, 8 runs (30 atoms, 64 k-points, spin-polarised): from 33 s (bands at 14 k-points) to 5.6 min (bands at 195 k-points) on 16 vCPUs, summing to 22 min.", "BoltzTraP2, band interpolation and Boltzmann transport (30 atoms, 20 bands, 297 irreducible k-points): 11 s on 4 vCPUs (AMD EPYC).", "Together these used 5.8 vCPU-hours."]}}